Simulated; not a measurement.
{"material": "amorphous Nd₀.₆Sc₀.₄O₁.₅ on 4H-SiC", "family": "amorphous insulators on GaN and silicon carbide", "design": {"channel": "4H-SiC", "host": "Nd", "guest": "Sc", "share": 0.4, "nitrogen": 0}, "what": "one cell of amorphous Nd₀.₆Sc₀.₄O₁.₅", "formula": "Nd24Sc16O60", "method": "Quenched from the melt with the learned potential PET-MAD, which also gave the vibrations, and relaxed with its cell in r²SCAN (our DFT code). The gap with vibrations is from one snapshot, so its difference from the gap at rest is noisy. A gap is at Γ. It passes over one filled level for every 20 anions, and up to as many empty ones that are spread over fewer than ten atoms. The optical permittivity is from r²SCAN in VASP.", "check_against_measurements": {"summary": "Barriers for holes were compared with 18 photoemission values from three groups, mostly of simple oxides on GaN. A change of insulator within one group's values was 0.63 eV off, against 1.03 eV for predicting no change, but among the metal oxides alone it was hardly better than predicting no change. Barriers for electrons failed the same check (1.6 eV off, no better than no change), and oxynitrides, the interface's own dipole and the other properties are unchecked.", "properties": {"barrier for holes": {"bar": "missed, with an error in a change of 0.63 eV, where 0.5 was allowed and predicting no change gives 1.03", "least_change_taken_as_resolved": "0.65 eV"}}, "failed": {"barrier for electrons": "an error in a change of 1.63 eV, against a bar of 0.50 and 1.60 for predicting no change"}}, "known_limit": "Against 12 measured cases on GaN and SiC, ten of this method's conduction edges were within about 0.8 eV, as often high as low. MgO's was about 3 eV too low, and that of an oxide of Al and Ti 1.5 eV too high. So a change in the barrier for electrons between insulators was no better than predicting none. Where our DFT code holds a lanthanide's 4f shell in the core, it uses pslibrary's PAW files with an added f projector. That projector was set by agreement with VASP, so a repeat in VASP isn't wholly independent.", "caveats": ["The learned potential treated Nd as La. DFT has Nd with its 4f shell in the core, so the edges leave out any 4f levels.", "By our own rule, a cell is partly crystallised if its cations' strongest Bragg peak is over half a perfect crystal's. Glassy ones have 0.15 to 0.4 of it, and some lie between.", "The hybrid's gaps of these glasses can miss those of real films by about 2 eV either way. Silica's is 9.9 eV against a measured 8.9 (Afanas'ev and Stesmans, 2000), and MgO's barriers on GaN are 2.3 eV for holes and 0.1 for electrons, against a measured 1.2 and 2.8 (Supardan and colleagues, 2019)."], "quench_ps": 13.8, "partly_crystallised": false, "density_g_cm3": 5.406, "optical_permittivity_zz": 3.995, "gap_ev": {"r2scan": 3.961, "hse06": 4.94, "dielectric_dependent_pbe0": 5.678, "dielectric_dependent_pbe0_with_vibrations": 5.254}, "cations": {"Nd": {"anions_around": 6.417, "median_bond_angstrom": 2.414}, "Sc": {"anions_around": 5.375, "median_bond_angstrom": 2.084}}, "largest_force_left_ev_angstrom": 0.044, "structure_from_learned_potential": {"lattice_angstrom": [[11.794, 0.0, 0.0], [0.0, 11.794, 0.0], [0.0, 0.0, 11.794]], "sites_fractional": [["O", 0.7016, 0.6607, 0.9299], ["Sc", 0.4374, 0.9248, 0.6288], ["O", 0.9441, 0.6056, 0.7723], ["O", 0.4875, 0.0656, 0.5546], ["Nd", 0.9479, 0.3723, 0.0937], ["Sc", 0.1811, 0.9133, 0.7136], ["O", 0.3889, 0.5938, 0.4291], ["Nd", 0.3591, 0.9941, 0.1902], ["O", 0.3068, 0.9542, 0.3795], ["O", 0.4956, 0.3867, 0.9383], ["Nd", 0.0242, 0.7871, 0.2249], ["O", 0.255, 0.2109, 0.8928], ["Sc", 0.9197, 0.8904, 0.7897], ["O", 0.7851, 0.7946, 0.7499], ["O", 0.397, 0.4256, 0.1592], ["Nd", 0.5797, 0.0665, 0.3911], ["Nd", 0.1323, 0.1391, 0.0397], ["Nd", 0.4146, 0.0844, 0.9076], ["O", 0.0667, 0.0009, 0.8424], ["Nd", 0.6689, 0.1001, 0.6574], ["O", 0.3271, 0.0112, 0.7402], ["O", 0.9368, 0.1698, 0.0987], ["Sc", 0.7409, 0.2769, 0.318], ["Nd", 0.9803, 0.6594, 0.555], ["O", 0.2473, 0.2315, 0.4777], ["O", 0.8921, 0.3399, 0.2955], ["O", 0.6967, 0.2403, 0.4794], ["O", 0.1513, 0.4207, 0.3821], ["O", 0.0827, 0.7758, 0.4132], ["Sc", 0.5195, 0.624, 0.5565], ["Sc", 0.1059, 0.8861, 0.9759], ["O", 0.5476, 0.1808, 0.7963], ["Nd", 0.5244, 0.5739, 0.8703], ["O", 0.7604, 0.1173, 0.2643], ["O", 0.6662, 0.6403, 0.65], ["O", 0.0348, 0.2408, 0.6598], ["O", 0.9592, 0.8029, 0.932], ["O", 0.5429, 0.9797, 0.0249], ["O", 0.149, 0.02, 0.5739], ["Sc", 0.9432, 0.0712, 0.2414], ["Nd", 0.7214, 0.4133, 0.593], ["Nd", 0.2762, 0.7653, 0.4384], ["Nd", 0.9181, 0.1558, 0.8154], ["O", 0.1479, 0.3351, 0.1027], ["O", 0.6857, 0.4639, 0.7914], ["O", 0.826, 0.7716, 0.5018], ["Sc", 0.1963, 0.0805, 0.4166], ["O", 0.4164, 0.1833, 0.1131], ["Nd", 0.265, 0.3149, 0.2567], ["Sc", 0.69, 0.8147, 0.6038], ["O", 0.8987, 0.9223, 0.3101], ["O", 0.7971, 0.0086, 0.8959], ["O", 0.029, 0.8304, 0.6664], ["O", 0.0431, 0.9644, 0.1273], ["O", 0.8583, 0.6947, 0.2376], ["O", 0.1377, 0.7307, 0.0592], ["O", 0.7632, 0.256, 0.7396], ["Nd", 0.2843, 0.4494, 0.5287], ["Nd", 0.0275, 0.4216, 0.751], ["O", 0.0209, 0.1134, 0.3889], ["O", 0.6202, 0.6648, 0.1859], ["O", 0.2147, 0.8023, 0.8578], ["Nd", 0.2246, 0.187, 0.6828], ["O", 0.6095, 0.3508, 0.2414], ["O", 0.5271, 0.7918, 0.5277], ["Sc", 0.7773, 0.621, 0.7848], ["O", 0.4861, 0.762, 0.9608], ["Nd", 0.6558, 0.8585, 0.8915], ["Sc", 0.5429, 0.8123, 0.1231], ["O", 0.9072, 0.5666, 0.0387], ["Sc", 0.0201, 0.6439, 0.9435], ["O", 0.2962, 0.8111, 0.6257], ["O", 0.2297, 0.3922, 0.7102], ["O", 0.7236, 0.8409, 0.0924], ["Sc", 0.3146, 0.7475, 0.0059], ["O", 0.7042, 0.9624, 0.4903], ["O", 0.3744, 0.789, 0.1631], ["Nd", 0.9518, 0.955, 0.5114], ["O", 0.5624, 0.926, 0.2588], ["Sc", 0.5211, 0.3118, 0.0967], ["O", 0.9867, 0.3144, 0.9101], ["O", 0.6034, 0.5056, 0.4625], ["O", 0.2109, 0.1274, 0.2395], ["O", 0.865, 0.018, 0.6726], ["O", 0.583, 0.918, 0.7165], ["Nd", 0.0091, 0.313, 0.4553], ["Nd", 0.5192, 0.5287, 0.2841], ["Sc", 0.6401, 0.306, 0.86], ["Nd", 0.2749, 0.4041, 0.9534], ["O", 0.2606, 0.9739, 0.0198], ["Nd", 0.2496, 0.6409, 0.7495], ["O", 0.424, 0.5667, 0.6845], ["O", 0.9114, 0.4576, 0.5665], ["O", 0.1687, 0.5974, 0.574], ["O", 0.6708, 0.249, 0.0171], ["Sc", 0.7729, 0.6741, 0.0912], ["Nd", 0.7344, 0.8169, 0.327], ["O", 0.3392, 0.5941, 0.9318], ["Nd", 0.7212, 0.0638, 0.0733], ["O", 0.1293, 0.5258, 0.8869]]}, "structure_after_r2scan": {"lattice_angstrom": [[11.66, 0.066, 0.194], [0.066, 11.827, 0.184], [0.194, 0.184, 11.457]], "sites_fractional": [["O", 0.6921, 0.6601, 0.9368], ["Sc", 0.4355, 0.9288, 0.5993], ["O", 0.9381, 0.6042, 0.7688], ["O", 0.493, 0.0777, 0.5456], ["Nd", 0.966, 0.372, 0.0803], ["Sc", 0.175, 0.9048, 0.6948], ["O", 0.3885, 0.5963, 0.4421], ["Nd", 0.3695, 0.0032, 0.187], ["O", 0.3222, 0.963, 0.3869], ["O", 0.4826, 0.3811, 0.9551], ["Nd", 0.0202, 0.793, 0.2276], ["O", 0.2728, 0.193, 0.889], ["Sc", 0.9098, 0.8988, 0.7917], ["O", 0.7782, 0.7979, 0.7532], ["O", 0.413, 0.4177, 0.1967], ["Nd", 0.5825, 0.0861, 0.3736], ["Nd", 0.1361, 0.1372, 0.0319], ["Nd", 0.4089, 0.0506, 0.8744], ["O", 0.063, 0.0101, 0.8387], ["Nd", 0.6666, 0.1034, 0.6499], ["O", 0.3167, 0.0062, 0.7117], ["O", 0.9353, 0.1719, 0.0761], ["Sc", 0.7578, 0.2865, 0.3119], ["Nd", 0.982, 0.664, 0.5549], ["O", 0.2341, 0.2314, 0.4748], ["O", 0.9162, 0.3306, 0.2803], ["O", 0.7097, 0.2472, 0.4785], ["O", 0.1584, 0.4266, 0.382], ["O", 0.0973, 0.7657, 0.406], ["Sc", 0.5215, 0.6228, 0.5668], ["Sc", 0.1037, 0.8898, 0.972], ["O", 0.5367, 0.1776, 0.7918], ["Nd", 0.519, 0.5687, 0.8946], ["O", 0.7593, 0.1284, 0.2564], ["O", 0.6763, 0.6397, 0.6414], ["O", 0.0234, 0.2466, 0.6542], ["O", 0.9567, 0.8046, 0.933], ["O", 0.5279, 0.9802, 0.0249], ["O", 0.1329, 0.0202, 0.567], ["Sc", 0.9395, 0.0788, 0.2316], ["Nd", 0.7283, 0.4122, 0.601], ["Nd", 0.2929, 0.7694, 0.4067], ["Nd", 0.9086, 0.1622, 0.8216], ["O", 0.1624, 0.3336, 0.0912], ["O", 0.6765, 0.4643, 0.7983], ["O", 0.8308, 0.7784, 0.4993], ["Sc", 0.1936, 0.08, 0.4119], ["O", 0.473, 0.1761, 0.2125], ["Nd", 0.2639, 0.3135, 0.2578], ["Sc", 0.689, 0.819, 0.6022], ["O", 0.8913, 0.9301, 0.3031], ["O", 0.7859, 0.0058, 0.8979], ["O", 0.0187, 0.8313, 0.6615], ["O", 0.0437, 0.9693, 0.1227], ["O", 0.8578, 0.6979, 0.2399], ["O", 0.1306, 0.7316, 0.0648], ["O", 0.7553, 0.2574, 0.7409], ["Nd", 0.2813, 0.4474, 0.5284], ["Nd", 0.0365, 0.43, 0.7361], ["O", 0.0176, 0.1155, 0.3815], ["O", 0.6188, 0.6704, 0.2063], ["O", 0.2156, 0.8054, 0.855], ["Nd", 0.2059, 0.1782, 0.6843], ["O", 0.6473, 0.3825, 0.2252], ["O", 0.5366, 0.7902, 0.5153], ["Sc", 0.7704, 0.6196, 0.7868], ["O", 0.4803, 0.7593, 0.9761], ["Nd", 0.6474, 0.8553, 0.8943], ["Sc", 0.5359, 0.8086, 0.1368], ["O", 0.903, 0.5596, 0.0362], ["Sc", 0.0165, 0.6443, 0.9388], ["O", 0.2934, 0.8037, 0.6083], ["O", 0.2395, 0.3718, 0.7153], ["O", 0.7154, 0.8393, 0.0916], ["Sc", 0.3061, 0.7437, 0.0196], ["O", 0.7092, 0.9681, 0.4904], ["O", 0.364, 0.7894, 0.1907], ["Nd", 0.9385, 0.9607, 0.5072], ["O", 0.5662, 0.9323, 0.2587], ["Sc", 0.5352, 0.3107, 0.1205], ["O", 0.0208, 0.305, 0.8964], ["O", 0.5894, 0.4868, 0.484], ["O", 0.2168, 0.127, 0.2268], ["O", 0.8607, 0.0294, 0.6738], ["O", 0.5649, 0.9209, 0.7179], ["Nd", 0.0147, 0.3115, 0.4539], ["Nd", 0.5288, 0.5249, 0.3008], ["Sc", 0.6219, 0.3003, 0.8602], ["Nd", 0.2728, 0.3913, 0.9221], ["O", 0.2652, 0.9699, 0.018], ["Nd", 0.2572, 0.647, 0.7525], ["O", 0.434, 0.5746, 0.7114], ["O", 0.9152, 0.4616, 0.558], ["O", 0.1523, 0.567, 0.6067], ["O", 0.6637, 0.2386, 0.0151], ["Sc", 0.7705, 0.6723, 0.0984], ["Nd", 0.73, 0.8239, 0.3293], ["O", 0.3294, 0.593, 0.9464], ["Nd", 0.7036, 0.0561, 0.0764], ["O", 0.1296, 0.53, 0.878]]}, "run_times": ["r²SCAN and HSE06 on the channel's crystal in our DFT code (8 atoms): 8 s on 16 vCPUs (Intel Xeon).", "melt, quench and vibrations of the glass with PET-MAD, 6 runs (100 atoms): 854 to 1,808 s each on 4 vCPUs (AMD EPYC, Intel Xeon).", "r²SCAN relaxation of the glass in our DFT code, 6 runs (100 atoms): 264 to 701 s each on 16 vCPUs (AMD EPYC, Intel Xeon).", "levels of the glass in our DFT code, once with HSE06 and twice with dielectric-dependent PBE0, 6 runs (100 atoms): 231 to 474 s each on 16 vCPUs (AMD EPYC, Intel Xeon).", "melt and quench of the insulator on the channel with PET-MAD, 10 runs (275 atoms): 754 to 4,986 s each on 16 vCPUs (AMD EPYC, Intel Xeon).", "r²SCAN relaxation of the stack in our DFT code, 10 runs (371 atoms): 276 to 831 s each on 16 vCPUs (AMD EPYC, Intel Xeon)."]}